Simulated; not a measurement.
{"formula": "RbK2GdTa2O8", "space_group": "P-3m1", "property": "relaxed structure and formation energy", "method": {"name": "r²SCAN", "program": "dft", "known_error": "On oxides and halides in our tests, it missed measured formation enthalpies by 0.07 eV per atom and volumes by 1% on average. Its competing phases and elements may have used any of our builds. Put on one zero, their energies agreed within 0.13 meV per atom in nine of ten, but about one magnetic run in fifty ended in another state."}, "notes": ["The values with spin–orbit coupling rest on a further run, with no atom moved and the spins started along c. All the others leave it out.", "The hull is built from a list of measured and predicted phases of these elements, in the same method. Most of those were relaxed by a learned potential and then loosely by DFT, which in a few left the potential's cell as it was.", "In our tests the cohesive energies of 22 transition metals missed by 0.4 eV per atom on average, and a compound carries its elements' errors in proportion.", "A label such as O1 counts that element's sites, in the structure's order.", "Our list of phases has no other structure of this formula, so none was compared.", "In a wide-gap oxide of Ti, V, Nb, Ta, Mo or W, the gap in r²SCAN is typically 0 to 15% below the measured edge of absorption, by our tests.", "r²SCAN can choose the wrong magnetic order, or give one to a crystal that really has none."], "caution": "Some of these results are doubtful; see the notes after them.", "structure": {"cell": {"a": 6.171, "c": 7.725}, "sites": [["Rb", "1a", 0, 0, 0], ["K", "2d", "1/3", "2/3", 0.3271], ["Gd", "1b", 0, 0, 0.5], ["Ta", "2d", "1/3", "2/3", 0.7696], ["O", "2d", "1/3", "2/3", 0.0032], ["O", "6i", 0.1714, 0.8286, 0.6785]], "relaxed_in": "r²SCAN", "before_relaxation": {"source": "a calculated one from the Open Quantum Materials Database", "space_group": "P-3m1", "cell": {"a": 6.058, "c": 7.67}, "sites": [["Rb", "1a", 0, 0, 0], ["K", "2d", "1/3", "2/3", 0.3375], ["Gd", "1b", 0, 0, 0.5], ["Ta", "2d", "1/3", "2/3", 0.7789], ["O", "2d", "1/3", "2/3", 0.0165], ["O", "6i", 0.1691, 0.8309, 0.6831]]}}, "values": {"formation_energy_eV_per_atom": -2.881, "energy_above_hull_meV_per_atom": 47, "cohesive_energy_eV_per_atom": 6.1, "band_gap_eV": 4.9, "gap_is_direct": true, "least_direct_gap_eV": 4.9, "density_g_per_cm3": 5.29, "volume_Å3_per_atom": 18.2, "magnetic_order": "ferromagnetic", "kind_of_order_is_decided_in_this_method": false, "net_moment_μB_per_formula_unit": 7.0, "formation_energy_with_spin_orbit_eV_per_atom": -2.88, "band_gap_with_spin_orbit_eV": 4.86, "dimensions_of_bonding": 3, "is_polar": false, "nearest_neighbours_Å": {"Ta–O": 1.8, "Gd–O": 2.29, "K–O": 2.5, "Rb–O": 3.09}, "neighbours": {"Rb": "12 O (6 at 3.09 and 6 at 3.56 Å)", "K": "10 O (1 at 2.50, 6 at 3.09 and 3 at 3.22 Å)", "Gd": "6 O at 2.29 Å [GdO₆ octahedron]", "Ta": "4 O (1 at 1.80 and 3 at 1.87 Å) [TaO₄ tetrahedron]", "O1": "1 Ta at 1.80 Å, 1 K at 2.50 Å and 3 Rb at 3.56 Å", "O2": "1 Ta at 1.87 Å, 1 Gd at 2.29 Å, 1 Rb at 3.09 Å and 3 K (2 at 3.09 and 1 at 3.22 Å)"}, "shortest_distances_of_other_pairs_Å": {"K–Ta": 3.42, "K–Gd": 3.8, "Rb–Gd": 3.86, "Rb–Ta": 3.98}, "lowest_mixture_of_other_formulas": [{"formula": "KTaO3", "space_group": "Pm-3m", "share_of_atoms": 0.536, "formation_energy_eV_per_atom": -2.928, "structure_is_from": "the Materials Project"}, {"formula": "Gd2O3", "space_group": "Ia-3", "share_of_atoms": 0.179, "formation_energy_eV_per_atom": -3.722, "structure_is_from": "the Materials Project"}, {"formula": "Rb3TaO4", "space_group": "Pnma", "share_of_atoms": 0.143, "formation_energy_eV_per_atom": -2.416, "structure_is_from": "Alexandria"}, {"formula": "RbK2TaO4", "space_group": "P-1", "share_of_atoms": 0.143, "formation_energy_eV_per_atom": -2.45, "structure_is_from": "our own calculations"}], "energy_above_that_mixture_meV_per_atom": 47}, "notes_on_the_results": {"notes": ["DFT reaches this structure both by itself and after a learned potential has taken the relaxation's first steps. No distortion of lower symmetry was looked for, except any that an order of spins or orbitals brings, so the crystal may be unstable against one.", "Another state ties with parallel spins, which are shown by convention.", "The lowest orders that were compared lie within 1 meV per magnetic atom of each other, so in this method the crystal would order only below about 10 K, if at all, unless other pairs of spins couple more strongly.", "Through its 6 O, Gd shares corners with 6 Ta. Through its 4 O, Ta shares corners with 3 Gd. That count leaves out Rb and K.", "The formation energy is relative to bcc Rb, bcc K, ferromagnetic hcp Gd, bcc Ta and O₂ molecules.", "The magnetic order is undecided, since the lowest states are too close to rank with confidence.", "The band gap is direct, at Γ. Both edges of the gap belong to the majority spin. The valence bands are as high at M, to within 0.01 eV."]}, "run_times": {"relaxation_and_ground_state": ["The learned potential PET-OMat, first guess at the structure, which DFT may not use (14 atoms): 12 s on 4 vCPUs (AMD EPYC).", "r²SCAN single point, 6 runs (spin-polarised): from 8 s (14 atoms, 36 k-points) to 19 s (28 atoms, 32 k-points, light settings) on 4 vCPUs (AMD EPYC), summing to 70 s.", "r²SCAN single point, 3 runs (28 atoms, spin-polarised): from 5 s (18 k-points, light settings) to 36 s (72 k-points) on 16 vCPUs, summing to 48 s.", "r²SCAN relaxation (14 atoms, 36 k-points, spin-polarised, 7 steps): 13 s on 16 vCPUs (Intel Xeon).", "r²SCAN relaxation (14 atoms, 36 k-points, spin-polarised, 6 steps): 14 s on 4 vCPUs (AMD EPYC).", "r²SCAN single point with band energies, 2 runs (14 atoms, 144 k-points, spin-polarised): 5 s (bands at 21 k-points) and 6 s (bands at 38 k-points) on 16 vCPUs (AMD EPYC).", "r²SCAN single point with band energies (14 atoms, 36 k-points, bands at 11 k-points, spin-polarised): 10 s on 4 vCPUs (AMD EPYC).", "r²SCAN+SOC single point with band energies (14 atoms, 36 k-points, bands at 11 k-points): 10 s on 16 vCPUs (Intel Xeon).", "Together these used 29 vCPU-minutes."]}}